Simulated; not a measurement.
{"material": "Hf(0001) on NaCl(110) (rock salt structure)", "family": "metal films on oxides and halides", "design": {"metal": "Hf(0001)", "substrate": "NaCl(110)"}, "interface": "Hf(0001) on NaCl(110) (rock salt structure)", "metal_structure": "hcp", "model": "A clean film on a clean face, at 0 K. It is strained to a common cell with at least six of its atoms to a layer, and never to a smaller one or a multiple of that, even where the two lattices match, so it usually meets the face at many different sites. The work of adhesion is the work to part them, or twice the metal's surface energy if that is less. The contact angle follows from it by the Young–Dupré equation.", "method": "r²SCAN+rVV10 with PAW at 450 eV, in the DFT code. The learned potential PET-MAD searched for the face's reconstruction and the film's placing, and DFT relaxed the lowest that it found, with the ceramic's lower half held and the film's outer layers rigid. There is no dipole correction. Each material's crystal and surface energy, and an insulator's band edges, were calculated once beforehand, and aren't among this design's timed runs.", "check_against_measurements": {"summary": "The work of adhesion was compared with published wetting, mostly read at second hand (Harding 1970, Ogino 1973, Li 1992, Gladkikh 2015, and others). Nearly all is of liquid drops, whose works were divided by 0.78, the median ratio of the liquids' measured tensions to the calculated surface energies. On 46 pairs, changes were 0.73 J/m² off, against 0.84 for predicting none, but changes of substrate alone were no better than predicting none, and Fe, Co and Ni on silica came out about 1 J/m² too low. So the least change is supported only for a change of metal. A single contact angle, fitted to all pairs, does better, at 0.60. Pairs that reacted in the laboratory were left out, though some are allowed here, such as Ti on MgO. The angle was not scored, and the height and the barrier are unchecked. Three pairs that were found later, on Y₂O₃ and BaTiO₃, were missed by 0.4 to 0.6 J/m², and leave those figures nearly as they are. Only 16 of the listed crystals were compared, so the rest are unchecked, as are films of Sb, Bi and compounds.", "properties": {"work of adhesion": {"bar": "missed, with an error in a change of 0.73 J/m² where at most 0.45 was allowed, and 73% of signs right where 80% were needed", "least_change_taken_as_resolved": "0.8 J/m²"}}, "failed": {"a work of adhesion's change between two substrates": "an error in a change of 0.68 J/m², against a bar of 0.45 and 0.60 for predicting no change"}}, "work_of_adhesion_J_per_m2": 0.74, "work_to_part_J_per_m2": 0.74, "work_to_part_before_sides_relax_J_per_m2": 0.93, "work_to_part_by_PET_MAD_J_per_m2": 0.66, "given_back_as_sides_relax_J_per_m2": {"film": 0.07, "ceramic": 0.12}, "contact_angle_degrees": 131, "metal_surface_energy_J_per_m2": 2.17, "ceramic_surface_energy_mean_of_both_faces_J_per_m2": 0.47, "first_layer_above_highest_ceramic_atom_angstrom": 2.28, "first_layer_to_nearest_ceramic_atom": {"Hf–Na": {"least_angstrom": 3.2, "mean_angstrom": 3.44, "film_atoms": 10, "film_atoms_near_the_least": 8, "near_means_within_angstrom": 0.35}, "Hf–Cl": {"least_angstrom": 2.82, "mean_angstrom": 3.22, "film_atoms": 10, "film_atoms_near_the_least": 7, "near_means_within_angstrom": 0.35}}, "in_the_top_angstrom_of_a_cell_of_the_bare_face": "1 Cl and 1 Na", "area_angstrom2": 87.7, "film_principal_strains": [0.0089, -0.0115], "angle_as_laid_between_film_shortest_in_plane_bond_and_face_shortest_repeat_degrees": 0.0, "k_mesh": [5, 2, 1], "electron_barrier_with_HSE06_edges_eV": 1.33, "ceramic_HSE06_gap_on_its_mesh_eV": 6.65, "barrier_range_over_the_middle_atoms_eV": 0.78, "barrier_definition": "The bulk's HSE06 conduction edge, lined up on the electrostatic potential at the slab's middle atoms, less the slab's r²SCAN+rVV10 Fermi level. The range is the span of those atoms' line-ups. That span is between single sites of a thin, relaxed slab, and isn't the mean's error. In 173 test designs the innermost atoms alone moved the mean by at most about 0.25 eV.", "bulk_HSE06_and_r2SCAN_edges_seconds_on_16_CPUs": 3, "structure_relaxed_by_PET_MAD": {"cell_angstrom": [[0.0, 5.567, 0.0], [-15.746, 0.0, 0.0], [0.0, 0.0, 29.44]], "elements": ["Na", "Na", "Na", "Na", "Cl", "Cl", "Cl", "Cl", "Na", "Na", "Na", "Na", "Cl", "Cl", "Cl", "Cl", "Na", "Na", "Na", "Na", "Cl", "Cl", "Cl", "Cl", "Na", "Na", "Na", "Na", "Cl", "Cl", "Cl", "Cl", "Na", "Na", "Na", "Na", "Cl", "Cl", "Cl", "Cl", "Hf", "Hf", "Hf", "Hf", "Hf", "Hf", "Hf", "Hf", "Hf", "Hf", "Hf", "Hf", "Hf", "Hf", "Hf", "Hf", "Hf", "Hf", "Hf", "Hf", "Hf", "Hf", "Hf", "Hf", "Hf", "Hf", "Hf", "Hf", "Hf", "Hf", "Hf", "Hf", "Hf", "Hf", "Hf", "Hf", "Hf", "Hf", "Hf", "Hf"], "positions_angstrom": [[-9.847, 2.788, 5.679], [-5.91, 2.788, 5.679], [-1.974, 2.788, 5.679], [-13.784, 2.788, 5.679], [-9.835, 5.567, 5.5], [-5.898, 5.567, 5.5], [-1.961, 5.567, 5.5], [-13.771, 5.567, 5.5], [-11.8, 0.002, 7.423], [-7.864, 0.002, 7.423], [-3.927, 0.002, 7.423], [-15.737, 0.002, 7.423], [-11.81, 2.784, 7.505], [-7.873, 2.784, 7.505], [-3.937, 2.784, 7.505], [-0.0, 2.784, 7.505], [-9.842, 2.784, 9.481], [-5.905, 2.784, 9.481], [-1.968, 2.784, 9.481], [-13.778, 2.784, 9.481], [-9.842, 0.0, 9.481], [-5.905, 0.0, 9.481], [-1.968, 0.0, 9.481], [-13.778, 0.0, 9.481], [-11.8, 0.112, 11.394], [-7.784, -0.025, 11.362], [-3.932, -0.092, 11.44], [-0.099, -0.025, 11.346], [-11.814, 2.887, 11.564], [-7.92, 2.749, 11.492], [-3.936, 2.692, 11.419], [0.044, 2.749, 11.49], [-9.779, 3.003, 13.463], [-5.843, 2.644, 13.348], [-2.036, 2.662, 13.351], [-13.847, 3.006, 13.465], [-10.048, 5.826, 14.156], [-5.906, 5.406, 13.417], [-1.943, 5.422, 13.426], [-13.532, 5.834, 14.202], [-11.804, 4.574, 16.215], [-10.217, 7.59, 16.461], [-14.921, 4.616, 16.346], [-13.389, 7.59, 16.459], [-18.091, 4.768, 16.098], [-16.556, 7.696, 16.499], [-21.27, 4.769, 16.077], [-19.678, 7.744, 16.46], [-24.427, 4.617, 16.337], [-22.795, 7.691, 16.5], [-13.36, 5.684, 18.734], [-11.8, 8.506, 18.861], [-16.538, 5.722, 18.746], [-14.939, 8.501, 18.902], [-19.677, 5.763, 18.734], [-18.096, 8.599, 18.869], [-22.811, 5.72, 18.752], [-21.249, 8.602, 18.869], [-10.238, 5.683, 18.731], [-24.408, 8.502, 18.899], [-11.801, 4.766, 21.426], [-10.226, 7.549, 21.426], [-14.95, 4.766, 21.426], [-13.376, 7.549, 21.426], [-18.1, 4.766, 21.426], [-16.525, 7.549, 21.426], [-21.249, 4.766, 21.426], [-19.674, 7.549, 21.426], [-24.398, 4.766, 21.426], [-22.824, 7.549, 21.426], [-13.376, 5.693, 23.94], [-11.801, 8.477, 23.94], [-16.525, 5.693, 23.94], [-14.95, 8.477, 23.94], [-19.674, 5.693, 23.94], [-18.1, 8.477, 23.94], [-22.824, 5.693, 23.94], [-21.249, 8.477, 23.94], [-10.226, 5.693, 23.94], [-24.398, 8.477, 23.94]]}, "structure_relaxed_by_DFT": {"cell_angstrom": [[0.0, 5.567, 0.0], [-15.746, 0.0, 0.0], [0.0, 0.0, 29.44]], "elements": ["Na", "Na", "Na", "Na", "Cl", "Cl", "Cl", "Cl", "Na", "Na", "Na", "Na", "Cl", "Cl", "Cl", "Cl", "Na", "Na", "Na", "Na", "Cl", "Cl", "Cl", "Cl", "Na", "Na", "Na", "Na", "Cl", "Cl", "Cl", "Cl", "Na", "Na", "Na", "Na", "Cl", "Cl", "Cl", "Cl", "Hf", "Hf", "Hf", "Hf", "Hf", "Hf", "Hf", "Hf", "Hf", "Hf", "Hf", "Hf", "Hf", "Hf", "Hf", "Hf", "Hf", "Hf", "Hf", "Hf", "Hf", "Hf", "Hf", "Hf", "Hf", "Hf", "Hf", "Hf", "Hf", "Hf", "Hf", "Hf", "Hf", "Hf", "Hf", "Hf", "Hf", "Hf", "Hf", "Hf"], "positions_angstrom": [[-9.847, 2.788, 5.679], [-5.91, 2.788, 5.679], [-1.974, 2.788, 5.679], [-13.784, 2.788, 5.679], [-9.835, 5.567, 5.5], [-5.898, 5.567, 5.5], [-1.961, 5.567, 5.5], [-13.771, 5.567, 5.5], [-11.8, 0.002, 7.423], [-7.864, 0.002, 7.423], [-3.927, 0.002, 7.423], [-15.737, 0.002, 7.423], [-11.81, 2.784, 7.505], [-7.873, 2.784, 7.505], [-3.937, 2.784, 7.505], [-0.0, 2.784, 7.505], [-9.842, 2.784, 9.481], [-5.905, 2.784, 9.481], [-1.968, 2.784, 9.481], [-13.778, 2.784, 9.481], [-9.842, 0.0, 9.481], [-5.905, 0.0, 9.481], [-1.968, 0.0, 9.481], [-13.778, 0.0, 9.481], [-11.799, 0.114, 11.554], [-7.815, 0.027, 11.47], [-3.933, -0.02, 11.498], [-0.065, 0.03, 11.457], [-11.81, 2.888, 11.472], [-7.908, 2.804, 11.429], [-3.934, 2.766, 11.377], [0.039, 2.808, 11.431], [-9.79, 3.01, 13.374], [-5.851, 2.768, 13.338], [-2.019, 2.78, 13.342], [-13.823, 3.014, 13.377], [-9.999, 5.792, 13.981], [-5.912, 5.547, 13.434], [-1.951, 5.559, 13.437], [-13.572, 5.795, 14.014], [-11.803, 4.619, 16.192], [-10.222, 7.557, 16.373], [-14.924, 4.609, 16.281], [-13.378, 7.553, 16.369], [-18.095, 4.716, 16.119], [-16.548, 7.646, 16.414], [-21.259, 4.718, 16.102], [-19.677, 7.696, 16.396], [-24.42, 4.611, 16.276], [-22.801, 7.644, 16.415], [-13.364, 5.674, 18.637], [-11.803, 8.497, 18.741], [-16.553, 5.694, 18.632], [-14.938, 8.462, 18.772], [-19.677, 5.718, 18.611], [-18.098, 8.561, 18.756], [-22.802, 5.695, 18.635], [-21.253, 8.562, 18.757], [-10.239, 5.673, 18.633], [-24.412, 8.466, 18.773], [-11.803, 4.738, 21.322], [-10.228, 7.522, 21.322], [-14.952, 4.738, 21.322], [-13.377, 7.522, 21.322], [-18.101, 4.738, 21.322], [-16.526, 7.522, 21.322], [-21.25, 4.738, 21.322], [-19.676, 7.522, 21.322], [-24.4, 4.738, 21.322], [-22.825, 7.522, 21.322], [-13.377, 5.666, 23.836], [-11.803, 8.449, 23.836], [-16.526, 5.666, 23.836], [-14.952, 8.449, 23.836], [-19.676, 5.666, 23.836], [-18.101, 8.449, 23.836], [-22.825, 5.666, 23.836], [-21.25, 8.449, 23.836], [-10.228, 5.666, 23.836], [-24.4, 8.449, 23.836]]}, "notes_on_the_results": {"warnings": ["The ceramic's top, from which the height is taken, is at its highest Cl, and 0.56 Å above the bare face's. Of the atoms in its outer 1 Å, 2 of 4 Cl have risen by 0.53 to 0.56 Å and 1 of 4 Na has risen by 0.10 Å. The rest have kept their heights within 0.1 Å."]}, "run_times": ["search of a film's placings with PET-MAD (80 atoms): 64 s on 16 vCPUs (AMD EPYC).", "r²SCAN+rVV10 relaxation of a slab, 5 runs (40 to 80 atoms): 24 to 338 s each on 16 vCPUs (AMD EPYC).", "r²SCAN+rVV10 levels of a slab (80 atoms): 89 s on 16 vCPUs (AMD EPYC)."]}